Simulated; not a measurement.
{"formula": "LaNiSi", "space_group": "I4_1md", "property": "relaxed structure and formation energy", "method": {"name": "r²SCAN", "program": "dft", "known_error": "On alloys and other crystals with few anions or none in our tests, it missed measured formation enthalpies by 0.05 eV per atom and volumes by 1.5% on average. Its competing phases and elements may have used one too. Put on one zero, their energies agreed within 0.13 meV per atom in nine of ten, but about one magnetic run in fifty ended in another state."}, "notes": ["A learned potential took the relaxation's first steps, and DFT finished it. No distortion of lower symmetry was looked for, except any that an order of spins or orbitals brings, so the crystal may be unstable against one.", "The hull is built from a list of measured and predicted phases of these elements, in the same method. Most of those were relaxed by a learned potential and then loosely by DFT, which in a few left the potential's cell as it was.", "In our tests the cohesive energies of 22 transition metals missed by 0.4 eV per atom on average, and a compound carries its elements' errors in proportion.", "The states at the Fermi level are averaged over about 0.1 eV.", "The formation energy is relative to double hcp La, ferromagnetic fcc Ni and diamond Si.", "A real form can lie above another if it is made at high pressure or temperature. DFT can also misrank two forms, as r²SCAN puts rutile above anatase, and hcp Co above bcc."], "structure": {"cell": {"a": 4.193, "c": 13.943}, "sites": [["La", "4a", 0, 0, 0], ["Ni", "4a", 0, 0, 0.4097], ["Si", "4a", 0, 0, 0.5793]], "relaxed_in": "r²SCAN", "before_relaxation": {"source": "a calculated one from the Materials Project", "space_group": "I4_1md", "cell": {"a": 4.185, "c": 13.972}, "sites": [["La", "4a", 0, 0, 0], ["Ni", "4a", 0, 0, 0.4108], ["Si", "4a", 0, 0, 0.58]]}}, "values": {"formation_energy_eV_per_atom": -0.734, "energy_above_hull_meV_per_atom": 26, "cohesive_energy_eV_per_atom": 5.15, "band_gap_eV": 0.0, "states_at_fermi_level_per_eV_per_atom": 0.81, "unenhanced_sommerfeld_coefficient_mJ_per_K2_per_mol_of_atoms": 1.9, "density_g_per_cm3": 6.11, "volume_Å3_per_atom": 20.43, "magnetic_order": "none", "dimensions_of_bonding": 3, "is_polar": true, "nearest_neighbours_Å": {"Ni–Si": 2.36, "La–Ni": 3.06}, "neighbours": {"La": "6 Ni (2 at 3.06 and 4 at 3.22 Å) and 6 Si (4 at 3.16 and 2 at 3.17 Å)", "Ni": "3 Si (1 at 2.36 and 2 at 2.38 Å) and 6 La (2 at 3.06 and 4 at 3.22 Å)", "Si": "3 Ni (1 at 2.36 and 2 at 2.38 Å) and 6 La (4 at 3.16 and 2 at 3.17 Å)"}, "lowest_mixture_of_other_formulas": [{"formula": "La3Ni3Si2", "space_group": "Pnma", "share_of_atoms": 0.381, "formation_energy_eV_per_atom": -0.661, "structure_is_from": "Alexandria"}, {"formula": "La2Ni3Si2", "space_group": "P2_1/c", "share_of_atoms": 0.333, "formation_energy_eV_per_atom": -0.709}, {"formula": "La2NiSi3", "space_group": "P6/mmm", "share_of_atoms": 0.286, "formation_energy_eV_per_atom": -0.876, "structure_is_by_analogy": true}], "energy_above_that_mixture_meV_per_atom": 4}, "measured": ["The measured Debye temperature is 229 K, from the heat capacity, on a polycrystal (Lee et al., Physical Review B, 1994).", "The measured electron–phonon coupling is 0.48, by McMillan's formula, from the critical and Debye temperatures, on a polycrystal (Sajilesh et al., arXiv:2006.12172, 2020).", "The measured superconducting critical temperature is 1.25 K, by magnetic susceptibility, on a polycrystal (Sajilesh et al., arXiv:2006.12172, 2020).", "The measured Sommerfeld coefficient is 8.89 mJ/K² per mole of formula units, from the normal-state heat capacity, on a polycrystal (Lee et al., Physical Review B, 1994).", "Measured: Sommerfeld coefficient 2.96 mJ/(K² mol of atoms) (from the normal-state heat capacity, on a polycrystal).", "Measured: band gap 0 eV (a metal, no gap)."], "notes_on_the_results": {"notes": ["The crystal lies 26 meV per atom above another structure of this formula, one from Alexandria in space group P2_13. That structure has a formation energy of −0.760 eV per atom and 20.1 Å³ per atom, and is listed with 12 atoms in its primitive cell. On its own mesh of k-points, that structure's gap is zero in r²SCAN.", "The relaxed crystal is itself among the listed phases, one from the Materials Project, and the Materials Project or the COD lists a sample in its space group.", "No lower state came from starting with parallel or opposed spins."]}, "run_times": {"relaxation_and_ground_state": ["r²SCAN single point, 14 runs: from 8 s (6 atoms, 72 k-points, spin-polarised) to 1.8 min (24 atoms, 72 k-points, spin-polarised, light settings) on 4 vCPUs, summing to 6.0 min.", "r²SCAN relaxation (6 atoms, 400 k-points, 5 steps): 23 s on 4 vCPUs (Intel Xeon Platinum 8375C).", "r²SCAN single point with band energies (6 atoms, 400 k-points, bands at 172 k-points): 25 s on 4 vCPUs (Intel Xeon 6975P-C).", "Together these used 27 vCPU-minutes."]}}